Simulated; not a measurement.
{"fragment": "COOH", "formula": "CHO2", "covered_by": "(EtCp)*, 2 in the cell, or 1.2 a nm²", "abbreviations": {"EtCp": "ethylcyclopentadienyl, C7H9"}, "face": "Ir(111)", "about": "Part of a network of reactions for the thermal atomic layer deposition of Ir on itself. The slab was cut from the crystal at rev-vdW-DF2's lattice (a = 3.859 Å), and is 11.1 Å thick, with its lowest 67% of atoms held. In rev-vdW-DF2's tests of this slab with Cl, CO and an adatom, a finer k-mesh than the energies' moved an energy of adsorption by up to 0.02 eV (1.0%), a wider cell (where the site was the same) by 0.05 eV (2.3%), and more held layers by 0.06 eV (2.9%), where the percentages are of those energies' mean size.", "method": "Plane-wave PAW DFT in our DFT code. rev-vdW-DF2 made the structures and vibrations, from starts that learned potentials proposed, and r²SCAN+rVV10, optB88-vdW and RPBE are single points on those structures. optB88-vdW is close kin to rev-vdW-DF2, so their agreement shows little. RPBE has no dispersion, so it binds large fragments too weakly, to the slab and to each other. A star marks what is adsorbed. Energies are electronic, with no zero-point energy unless they say so. PET-MAD ran with D3 dispersion. The slab is Ir150, with its lowest 100 atoms held, in a cell of 1.61 nm² by 27.5 Å, with a dipole correction. Its k-mesh is 2×2 shifted for structures and 3×3 shifted for energies, which are extrapolated from a Gaussian smearing of 0.2 eV. Each energy had a search for lower electronic states. rev-vdW-DF2's also tested for a magnet, and the other methods have spin only where it found one. In a bond or a structure the slab's atoms are marked (s) and the layer's (l), and z is from the slab's highest atom under the layer alone. Atoms count as bonded within 1.22 times the sum of their covalent radii plus 0.1 Å, and hollows of different stacking aren't told apart. Wavenumbers are with the slab held still, so by the reduced mass the stretch of a bond to one of its atoms is too low, by up to about half where that atom is much the lighter. The layer is held still too, so the stretch of a heavy atom's bond to one of its light atoms can be several times too low. The layer's copies are spectators, and whatever the equation names is added to them. Every structure has that same count, which stay whole on the slab but are arranged anew, and its energy is taken against the layer alone, as its own search arranged it, which needn't be the lowest way. What is added can squeeze the spectators into the rest of a small cell, which can cost more than on a wide face at this coverage. Only a metal atom that is added, bare or in a complex, may bond to spectators, and not if one of its ligands is their like. Any other bond to one counts as another species, and so as another step. Whether such a layer would form, or last at a process's temperature, isn't tested here.", "the_layer_alone_in_rev-vdW-DF2": {"copies_by_their_bonds": {"C to 1 Ir (×5)": 2}}, "known_errors": ["Against 9 binding energies of H, O and small molecules on Ru, Rh and Ir, derived from measurements, the mean absolute error was 0.33 eV (29% of the mean size) in rev-vdW-DF2, 0.49 (43%) in r²SCAN+rVV10, 0.33 (29%) in optB88-vdW and 0.29 (25%) in RPBE. In rev-vdW-DF2, all of them were too strong. RPBE's error is mostly that of NH₃ and two alkanes, which it binds too weakly or not at all. In rev-vdW-DF2, 7 differences between them of over 0.2 eV (0.61 on average) were 25% off, and 100% had the right sign. So rev-vdW-DF2 missed our pass mark (0.2 eV and 25%, with differences under 50% off and 85% right in sign). Trends between faces are barely tested. No measured case had a halogen, a precursor or a large ligand, or was on Mo or a compound.", "That check is of clean faces. Among spectators only two values were checked, water's binding among O on Ru and CO's barrier to burning among O on Rh (with 0.44 of a layer, against the measured 0.5), and the mean absolute error was 0.18 eV (20% of the mean size) in rev-vdW-DF2, 0.33 (37%) in r²SCAN+rVV10, 0.18 (21%) in optB88-vdW and 0.27 (30%) in RPBE. These are too few for a pass.", "A lower arrangement may exist. A fragment that is no step's reactant has seldom had such a start.", "Of 161 random states and tops on covered faces, a search twice as long from another seed found one lower by over 0.1 eV for 29 (18%), by 1.12 eV at most, and only a higher one for 25. It found one for 1 of the 2 that had none.", "In 14 random cases with no spin in the narrower cells, VASP's r²SCAN+rVV10 gave the saddles' heights over their two ends within 0.008 eV of this program's on average (1.0% of their mean size), and 0.04 eV at worst."], "search": "The learned potential PET-MAD relaxed 73 starts, and then 32 changes to the lowest. Some were set aside, as a spectator broke up (5 starts); it bonded to a spectator (4 starts); it broke up (1 start). Another learned potential relaxed the lowest again. DFT relaxed 4 of the proposed structures.", "reaction": "2 H2O(g) + CH4(g) → COOH* + 3.5 H2(g)", "its_energy_eV": {"covered": {"rev-vdW-DF2": 0.94, "r²SCAN+rVV10": 0.94, "optB88-vdW": 0.86, "RPBE": 2.02, "range": "1.16 eV, 97% of their mean size (0.08 eV without RPBE)", "signs": "agree"}, "clean": {"rev-vdW-DF2": 1.02, "r²SCAN+rVV10": 1.05, "optB88-vdW": 0.98, "RPBE": 1.9}}, "rise_from_the_clean_face_eV": {"rev-vdW-DF2": -0.08, "r²SCAN+rVV10": -0.1, "optB88-vdW": -0.12, "RPBE": 0.12, "range": "0.24 eV, 229% of their mean size (0.04 eV without RPBE)", "signs": "differ, but only by RPBE's"}, "in_rev-vdW-DF2": {"bonded": "O to 1 Ir; C to 1 Ir", "bonded_on_the_clean_face": "O to 1 Ir; C to 1 Ir", "bonds_to_the_slab_Å": {"O1–Ir(s)": [2.21], "C2–Ir(s)": [1.98]}, "own_bonds_Å": {"O1–C2": 1.27, "C2–O3": 1.34, "O3–H4": 0.98}, "bader_charge_e": -0.33, "bader_charges_e": {"O1": -1.08, "C2": 1.25, "O3": -1.08, "H4": 0.58}, "work_function_eV": {"the_layer_alone": 4.25, "with_it": 4.3}, "wavenumbers_cm-1": "77 146 197 297 374 544 597 702 1125 1231 1423 3534", "to_the_nearest_spectators_Å": ["O1–H(l) 2.48", "C2–H(l) 2.65"], "structure_Å": "O1 0.00 0.00 1.90; C2 0.61 -1.10 1.73; O3 0.98 -1.73 2.86; H4 1.44 -2.55 2.57; Ir(s) -0.41 0.57 -0.19; Ir(s) 0.95 -1.78 -0.09; H(l) -2.07 1.25 2.46; H(l) 2.57 0.57 2.30"}, "notes": ["Some of the clean face's values are from a cell of another width."], "run_times": ["a search for a fragment's layers with the learned potential PET-MAD (262 atoms): 4,219 s on 16 vCPUs (AMD EPYC).", "anneals by molecular dynamics, and relaxations with a learned potential, and not DFT (182 atoms): 118 s on one shared H100.", "relaxations with a learned potential, and not DFT, 2 runs (182 to 186 atoms): 2 s each on one shared H100.", "rev-vdW-DF2 relaxation of a slab in our DFT code, 8 runs (182 to 186 atoms): 265 to 662 s each on 16 vCPUs (AMD EPYC, Intel Xeon).", "a run of our DFT code that needed more memory, 3 runs (182 to 186 atoms): 239 to 380 s each on 16 vCPUs (AMD EPYC, Intel Xeon).", "rev-vdW-DF2 single point on a slab in our DFT code, with a search for lower electronic states, 3 runs (182 to 186 atoms): 706 to 1,460 s each on 32 vCPUs (AMD EPYC, Intel Xeon).", "a search for a fragment's poses with the learned potential PET-MAD (154 atoms): 1,000 s on 16 vCPUs (AMD EPYC).", "a search for a fragment's poses among spectators with the learned potential PET-MAD (186 atoms): 621 s on 16 vCPUs (AMD EPYC).", "r²SCAN+rVV10 single point on a slab in our DFT code, with a search for lower electronic states, 2 runs (182 to 186 atoms): 2,169 to 2,417 s each on 16 vCPUs (Intel Xeon).", "optB88-vdW single point on a slab in our DFT code, with a search for lower electronic states, 2 runs (182 to 186 atoms): 249 to 628 s each on 16 vCPUs (AMD EPYC, Intel Xeon).", "RPBE single point on a slab in our DFT code, with a search for lower electronic states, 2 runs (182 to 186 atoms): 223 to 694 s each on 16 vCPUs (AMD EPYC, Intel Xeon).", "rev-vdW-DF2 single point on a slab in our DFT code, with a search for lower electronic states (182 atoms): 252 s on 16 vCPUs (Intel Xeon).", "rev-vdW-DF2 force constants of an adsorbate by finite differences in our DFT code (186 atoms): 1,077 s on 16 vCPUs (AMD EPYC)."]}